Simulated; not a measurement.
{"formula": "PdS2O7", "space_group": "P2_1/c", "property": "surface energy and band edges", "of": {"face": "(0 0 1)", "terminations": ["O (out of SO3), with SO2 (out of SO3) at 1.26 Å and O at 1.65 Å beneath it as cut", "O (out of SO3), with SO2 (out of SO3) at 1.26 Å and O at 1.65 Å beneath it as cut"]}, "method": {"name": "r²SCAN on a slab, with HSE06 for the band edges that are marked so", "program": "dft", "known_error": "Magnets with a gap are untested, and on ten faces of other crystals ionisation energies were on average 0.8 eV too low in r²SCAN and 0.4 eV off in HSE06, and up to 1.7 and 1.1 too low."}, "notes": ["The slab was started in the crystal's magnetic order, and no other was tried at the face.", "The band edges are the crystal's own, and leave out the face's states in the gap, which either side may hold.", "The moments are sizes, for each element's outermost atoms, however deep those lie. Each is within a sphere whose radius is about 0.4 of its atom's shortest bond, so a change in that bond at the face changes the value by that alone.", "The cut isn't flat, but goes round some atoms.", "The cut breaks 6.1 Pd–O (2.20 to 2.23 Å) bonds per nm², for the two new faces together.", "The slab's two sides end in the same planes, but their atoms may lie differently, so its energy and stress are their means, and any pair of numbers has one for each.", "The slab's atoms weren't shaken in DFT, so any distortion that orders the orbitals at the face may have been missed. In our tests with a U on six faces whose ions have a choice of orbitals, shaking lowered two surface energies, by 12 and 23%.", "The slab is bare and stoichiometric. A learned potential (PET-OMat) chose its cut and starting positions, from which r²SCAN relaxed it, with its middle held. A reconstruction may have been missed.", "The remaining notes are on the crystal's structure and ground state.", "r²SCAN can choose the wrong magnetic order, or give one to a crystal that really has none."], "caution": "The crystal's structure or ground state is in some doubt; see the notes after the results.", "values": {"mean_surface_energy_J_per_m2": 0.39, "ionisation_energy_eV": [8.07, 7.73], "electron_affinity_eV": [6.08, 5.74], "ionisation_energy_hse06_eV": [9.01, 8.68], "electron_affinity_hse06_eV": [5.44, 5.11], "filled_surface_states_above_valence_top_eV": 0.2, "empty_surface_states_below_conduction_bottom_eV": 0.94, "mean_tensile_surface_stress_averaged_over_directions_N_per_m": 1.5, "outer_atoms_move_out_from_slab_middle_A": [{"O": -0.05}, {"O": 0.09}], "moment_within_spheres_of_topmost_atoms_μB": [{"Pd": 1.33}, {"Pd": 0.0}], "their_moment_within_spheres_in_the_crystal_μB": [{"Pd": 1.4}, {"Pd": 1.4}]}, "structure": {"cell": {"a": 5.075, "b": 12.904, "c": 9.429, "beta": 121.2}, "sites": [["Pd", "4e", 0.1268, 0.1505, 0.3309], ["S", "4e", 0.2795, 0.6885, 0.5836], ["S", "4e", 0.3704, 0.0226, 0.6953], ["O", "4e", 0.0061, 0.1818, 0.0747], ["O", "4e", 0.1948, 0.5167, 0.2664], ["O", "4e", 0.22, 0.1091, 0.5829], ["O", "4e", 0.2516, 0.7484, 0.7057], ["O", "4e", 0.3167, 0.5676, 0.6465], ["O", "4e", 0.4461, 0.2112, 0.922], ["O", "4e", 0.4808, 0.5566, 0.1303]], "relaxed_in": "r²SCAN", "starting_structure": "a calculated one from the Materials Project", "slab": {"atoms": 120, "thickness_A": 24.2, "surface_cell": {"a": 5.07, "b": 12.9, "gamma": 90.0}}}, "ground_state": {"method": "r²SCAN", "program": "dft", "energy_above_hull_meV_per_atom": 0, "magnetic_order": "antiferromagnetic"}, "notes_on_the_results": {"notes": ["The remaining notes are on the crystal's structure and ground state.", "Without a U, the gap in r²SCAN of a compound with moments on an open d shell can be several times too narrow."]}, "run_times": {"this_property": ["The learned potential PET-OMat, first guess at the structure, which DFT may not use (40 atoms): 21 s on 4 vCPUs (AMD EPYC).", "The learned potential PET-OMat, screening and relaxations of candidate slabs, 5 runs: from 7 s (at most 96 atoms) to 17 min (at most 200 atoms, 11 faces) on 16 vCPUs, summing to 31 min.", "r²SCAN relaxation in a fixed cell, 6 runs (spin-polarised, cell with vacuum): from 3.2 min (120 atoms, 4 k-points, 9 steps) to 12 min (200 atoms, 6 k-points, 10 steps) on 16 vCPUs, summing to 43 min.", "r²SCAN single point, 12 runs (spin-polarised): from 51 s (40 atoms, 36 k-points) to 7.2 min (200 atoms, 8 k-points, cell with vacuum) on 16 vCPUs, summing to 36 min.", "r²SCAN single point with band energies, 4 runs (spin-polarised): from 31 s (40 atoms, 16 k-points, bands at 1 k-point) to 24 min (200 atoms, 6 k-points, bands at 12 k-points, cell with vacuum) on 16 vCPUs, summing to 41 min.", "HSE06 single point with band energies (40 atoms, 16 k-points, bands at 1 k-point, spin-polarised): 82 s on 32 vCPUs (AMD EPYC).", "HSE06 single point, 3 runs (spin-polarised, cell with vacuum): from 3.5 min to 12 min (both of those: 120 atoms, 2 k-points) on 16 vCPUs, summing to 25 min.", "Together these used 48 vCPU-hours.", "These runs were for 3 cuts of its faces together."]}}